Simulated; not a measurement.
{"series": "Responses to fields and strains: ZrO2 with n uncompensated anion vacancies, in a cell of 32 formula units, as a (111) film at 0% strain", "what_changes": "the number n", "about": "These values are gathered from the members' own records, and the series may have further members that aren't given here. A pair of members is compared in the methods that have both. The methods disagree on it if two put it in opposite orders, each by more than any stated margin, and it's otherwise too close to tell if one is within that margin. Signs are counted likewise. A percentage is null where the mean size is within the margin. Agreement between methods doesn't show that they're right.", "quantities": [{"quantity": "the polar phase's static permittivity normal to the film", "methods_and_checks": ["DFT, for one domain at 0 K, from structures that the learned potential PET-MAD proposed. Each functional has its own relaxations. Against measurements, the static permittivity of stress-free cells in r²SCAN+rVV10 had errors of −31 to +145% (8 values) in HfO2 and its alloys and −11 to +27% (6 values) in ZrO2 and its alloys."], "members": [{"member": "n = 0 (Zr32O64)", "r²SCAN+rVV10": 25.1, "r²SCAN": 25.9, "PBEsol": 26.4, "LDA": 24.6}, {"member": "n = 1 (Zr32O63)", "r²SCAN+rVV10": 25.2, "r²SCAN": 25.9, "PBEsol": 26.5, "LDA": 24.7}, {"member": "n = 2 (Zr32O62)", "r²SCAN+rVV10": 25.2, "r²SCAN": 25.9, "PBEsol": 26.5, "LDA": 24.8}], "agreement": {"margin": 0.2, "all methods": {"on_each_member's_sign": {"agree": 3, "disagree": 0}, "on_each_pair's_order": {"agree": 0, "disagree": 0, "too_close_to_tell": 3}}, "r²SCAN against r²SCAN+rVV10": {"on_each_member's_sign": {"agree": 3, "disagree": 0}, "on_each_pair's_order": {"agree": 0, "disagree": 0, "too_close_to_tell": 3}, "mean_difference": 0.733, "mean_absolute_difference_as_percent_of_the_mean_size": 2.9, "mean_absolute_difference_in_changes_between_members_as_percent_of_their_mean_size": null}, "PBEsol against r²SCAN+rVV10": {"on_each_member's_sign": {"agree": 3, "disagree": 0}, "on_each_pair's_order": {"agree": 0, "disagree": 0, "too_close_to_tell": 3}, "mean_difference": 1.3, "mean_absolute_difference_as_percent_of_the_mean_size": 5.2, "mean_absolute_difference_in_changes_between_members_as_percent_of_their_mean_size": null}, "LDA against r²SCAN+rVV10": {"on_each_member's_sign": {"agree": 3, "disagree": 0}, "on_each_pair's_order": {"agree": 0, "disagree": 0, "too_close_to_tell": 3}, "mean_difference": -0.467, "mean_absolute_difference_as_percent_of_the_mean_size": 1.9, "mean_absolute_difference_in_changes_between_members_as_percent_of_their_mean_size": null}}}, {"quantity": "the polar phase's e33, in C/m²", "methods_and_checks": ["DFT, for one domain at 0 K, from structures that the learned potential PET-MAD proposed. Each functional has its own relaxations. Signs are for an axis along the polarisation, as counted from the fluorite structure. This quantity wasn't checked against measurements in HfO2 or ZrO2."], "members": [{"member": "n = 0 (Zr32O64)", "r²SCAN+rVV10": -1.67, "r²SCAN": -1.49, "PBEsol": -1.57, "LDA": -1.78}, {"member": "n = 1 (Zr32O63)", "r²SCAN+rVV10": -1.84, "r²SCAN": -1.64, "PBEsol": -1.73, "LDA": -1.98}, {"member": "n = 2 (Zr32O62)", "r²SCAN+rVV10": -2.02, "r²SCAN": -1.81, "PBEsol": -1.92, "LDA": -2.17}], "agreement": {"margin": 0.015, "all methods": {"on_each_member's_sign": {"agree": 3, "disagree": 0}, "on_each_pair's_order": {"agree": 3, "disagree": 0}}, "r²SCAN against r²SCAN+rVV10": {"on_each_member's_sign": {"agree": 3, "disagree": 0}, "on_each_pair's_order": {"agree": 3, "disagree": 0}, "mean_difference": 0.197, "mean_absolute_difference_as_percent_of_the_mean_size": 10.7, "mean_absolute_difference_in_changes_between_members_as_percent_of_their_mean_size": 8.6}, "PBEsol against r²SCAN+rVV10": {"on_each_member's_sign": {"agree": 3, "disagree": 0}, "on_each_pair's_order": {"agree": 3, "disagree": 0}, "mean_difference": 0.103, "mean_absolute_difference_as_percent_of_the_mean_size": 5.6, "mean_absolute_difference_in_changes_between_members_as_percent_of_their_mean_size": 2.9}, "LDA against r²SCAN+rVV10": {"on_each_member's_sign": {"agree": 3, "disagree": 0}, "on_each_pair's_order": {"agree": 3, "disagree": 0}, "mean_difference": -0.133, "mean_absolute_difference_as_percent_of_the_mean_size": 7.2, "mean_absolute_difference_in_changes_between_members_as_percent_of_their_mean_size": 11.4}}}, {"quantity": "the polar phase's d33 with its plane clamped, in pm/V", "methods_and_checks": ["DFT, for one domain at 0 K, from structures that the learned potential PET-MAD proposed. Each functional has its own relaxations. Signs are for an axis along the polarisation, as counted from the fluorite structure. This quantity wasn't checked against measurements in HfO2 or ZrO2."], "members": [{"member": "n = 0 (Zr32O64)", "r²SCAN+rVV10": -2.36, "r²SCAN": -2.54, "PBEsol": -2.19, "LDA": -1.89}, {"member": "n = 1 (Zr32O63)", "r²SCAN+rVV10": -2.26, "r²SCAN": -2.33, "PBEsol": -2.1, "LDA": -1.9}, {"member": "n = 2 (Zr32O62)", "r²SCAN+rVV10": -2.19, "r²SCAN": -2.22, "PBEsol": -2.04, "LDA": -1.91}], "agreement": {"margin": 0.05, "all methods": {"on_each_member's_sign": {"agree": 3, "disagree": 0}, "on_each_pair's_order": {"agree": 0, "disagree": 0, "too_close_to_tell": 3}}, "r²SCAN against r²SCAN+rVV10": {"on_each_member's_sign": {"agree": 3, "disagree": 0}, "on_each_pair's_order": {"agree": 3, "disagree": 0}, "mean_difference": -0.0933, "mean_absolute_difference_as_percent_of_the_mean_size": 4.1, "mean_absolute_difference_in_changes_between_members_as_percent_of_their_mean_size": 88.2}, "PBEsol against r²SCAN+rVV10": {"on_each_member's_sign": {"agree": 3, "disagree": 0}, "on_each_pair's_order": {"agree": 3, "disagree": 0}, "mean_difference": 0.16, "mean_absolute_difference_as_percent_of_the_mean_size": 7.0, "mean_absolute_difference_in_changes_between_members_as_percent_of_their_mean_size": 11.8}, "LDA against r²SCAN+rVV10": {"on_each_member's_sign": {"agree": 3, "disagree": 0}, "on_each_pair's_order": {"agree": 0, "disagree": 0, "too_close_to_tell": 3}, "mean_difference": 0.37, "mean_absolute_difference_as_percent_of_the_mean_size": 16.3, "mean_absolute_difference_in_changes_between_members_as_percent_of_their_mean_size": 111.8}}}, {"quantity": "the tetragonal phase's static permittivity normal to the film, with its fourfold axis at about 55° to the film's normal", "methods_and_checks": ["DFT, for one domain at 0 K, from structures that the learned potential PET-MAD proposed. Each functional has its own relaxations. Against measurements, the static permittivity of stress-free cells in r²SCAN+rVV10 had errors of −31 to +145% (8 values) in HfO2 and its alloys and −11 to +27% (6 values) in ZrO2 and its alloys."], "members": [{"member": "n = 0 (Zr32O64)", "r²SCAN+rVV10": 50.9, "r²SCAN": 59.2, "PBEsol": 53.3, "LDA": 40.9}, {"member": "n = 1 (Zr32O63)", "r²SCAN+rVV10": 49.9, "r²SCAN": 57.4, "PBEsol": 53.0, "LDA": 41.3}, {"member": "n = 2 (Zr32O62)", "r²SCAN+rVV10": 50.6, "r²SCAN": 57.3, "PBEsol": 53.6, "LDA": 42.1}], "agreement": {"margin": 0.4, "all methods": {"on_each_member's_sign": {"agree": 3, "disagree": 0}, "on_each_pair's_order": {"agree": 0, "disagree": 1, "too_close_to_tell": 2}}, "r²SCAN against r²SCAN+rVV10": {"on_each_member's_sign": {"agree": 3, "disagree": 0}, "on_each_pair's_order": {"agree": 1, "disagree": 0, "too_close_to_tell": 2}, "mean_difference": 7.5, "mean_absolute_difference_as_percent_of_the_mean_size": 14.9, "mean_absolute_difference_in_changes_between_members_as_percent_of_their_mean_size": 160.0}, "PBEsol against r²SCAN+rVV10": {"on_each_member's_sign": {"agree": 3, "disagree": 0}, "on_each_pair's_order": {"agree": 1, "disagree": 0, "too_close_to_tell": 2}, "mean_difference": 2.83, "mean_absolute_difference_as_percent_of_the_mean_size": 5.6, "mean_absolute_difference_in_changes_between_members_as_percent_of_their_mean_size": 70.0}, "LDA against r²SCAN+rVV10": {"on_each_member's_sign": {"agree": 3, "disagree": 0}, "on_each_pair's_order": {"agree": 1, "disagree": 0, "too_close_to_tell": 2}, "mean_difference": -9.03, "mean_absolute_difference_as_percent_of_the_mean_size": 17.9, "mean_absolute_difference_in_changes_between_members_as_percent_of_their_mean_size": 150.0}}}, {"quantity": "the monoclinic phase's static permittivity normal to the film, with its long axis (when stress-free) at about 55° to the film's normal, its twofold axis at about 55° to the film's normal and the normal within its acute angle", "methods_and_checks": ["DFT, for one domain at 0 K, from structures that the learned potential PET-MAD proposed. Each functional has its own relaxations. Against measurements, the static permittivity of stress-free cells in r²SCAN+rVV10 had errors of −31 to +145% (8 values) in HfO2 and its alloys and −11 to +27% (6 values) in ZrO2 and its alloys."], "members": [{"member": "n = 0 (Zr32O64)", "note": "In every method the monoclinic cell lies 32 to 38% of the way from the pure phase to the tetragonal phase, so its permittivity can be far from an undistorted one's.", "r²SCAN+rVV10": 22.9, "r²SCAN": 22.9, "PBEsol": 23.2, "LDA": 22.7}, {"member": "n = 1 (Zr32O63)", "note": "In every method the monoclinic cell lies 33 to 42% of the way from the pure phase to the tetragonal phase, so its permittivity can be far from an undistorted one's.", "r²SCAN+rVV10": 22.6, "r²SCAN": 22.5, "PBEsol": 22.9, "LDA": 23.2}, {"member": "n = 2 (Zr32O62)", "note": "In every method the monoclinic cell lies 35 to 44% of the way from the pure phase to the tetragonal phase, so its permittivity can be far from an undistorted one's.", "r²SCAN+rVV10": 24.6, "r²SCAN": 23.2, "PBEsol": 24.0}], "agreement": {"margin": 0.2, "all methods": {"on_each_member's_sign": {"agree": 3, "disagree": 0}, "on_each_pair's_order": {"agree": 2, "disagree": 1}}, "r²SCAN against r²SCAN+rVV10": {"on_each_member's_sign": {"agree": 3, "disagree": 0}, "on_each_pair's_order": {"agree": 3, "disagree": 0}, "mean_difference": -0.5, "mean_absolute_difference_as_percent_of_the_mean_size": 2.1, "mean_absolute_difference_in_changes_between_members_as_percent_of_their_mean_size": 70.0}, "PBEsol against r²SCAN+rVV10": {"on_each_member's_sign": {"agree": 3, "disagree": 0}, "on_each_pair's_order": {"agree": 3, "disagree": 0}, "mean_difference": 0.0, "mean_absolute_difference_as_percent_of_the_mean_size": 1.7, "mean_absolute_difference_in_changes_between_members_as_percent_of_their_mean_size": 45.0}, "LDA against r²SCAN+rVV10": {"on_each_member's_sign": {"agree": 2, "disagree": 0}, "on_each_pair's_order": {"agree": 0, "disagree": 1}, "mean_difference": 0.2, "mean_absolute_difference_as_percent_of_the_mean_size": 1.8, "mean_absolute_difference_in_changes_between_members_as_percent_of_their_mean_size": 266.7}}}]}